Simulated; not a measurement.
{"formula": "La2NbRh4As3", "space_group": "P-4m2", "property": "plasma frequency and Fermi velocity", "method": {"name": "r²SCAN", "program": "The DFT code and BoltzTraP2 26.3.1", "known_error": "In our tests on 28 metals, its plasma frequencies missed the measured ones by 13% in the median and were mostly too high, most of all in the magnets Fe and FeSn, at 1.7 and 2.6 times the measured."}, "notes": ["BoltzTraP2 interpolated the bands from 276 irreducible k-points. The sums over the Fermi surface are at 300 K, without spin–orbit coupling. The plasma frequency is Drude's, unscreened. All electrons are taken to have one mean free path λ, which isn't calculated. Correlations that make electrons heavier are left out."], "structure": {"cell": {"a": 4.21, "c": 10.602}, "sites": [["La", "2g", 0, 0.5, 0.2587], ["Nb", "1a", 0, 0, 0], ["Rh", "1c", 0.5, 0.5, 0.5], ["Rh", "1d", 0, 0, 0.5], ["Rh", "2g", 0, 0.5, 0.867], ["As", "1b", 0.5, 0.5, 0], ["As", "2g", 0, 0.5, 0.6343]], "relaxed_in": "r²SCAN", "starting_structure": "a calculated one from the Alexandria database"}, "values": {"plasma_frequency_eV": 1.64, "rms_fermi_velocity_1e5_m_per_s": 2.56, "resistivity_times_mean_free_path_1e-16_ohm_m2": 50.4, "lowest_plasma_frequency_eV": 1.49, "highest_plasma_frequency_eV": 1.71, "resistivity_times_mean_free_path_along_best_axis_1e-16_ohm_m2": 44.1, "resistivity_times_mean_free_path_along_worst_axis_1e-16_ohm_m2": 70.9}, "ground_state": {"method": "r²SCAN", "program": "dft", "energy_above_hull_meV_per_atom": 93, "magnetic_order": "none"}, "notes_on_the_results": {"notes": ["The plasma frequency is 1.71 eV in the ab plane and 1.49 along c, with a root mean square of 1.64. On their own k-mesh, these sums have 0.30 states per eV and atom at the Fermi level.", "The resistivity times λ is 44.1 × 10⁻¹⁶ Ω m² in the ab plane and 70.9 along c, with a harmonic mean of 50.4."]}, "run_times": {"this_property": ["r²SCAN single point with band energies (10 atoms, 256 k-points, bands at 50 k-points): 59 s on 4 vCPUs (Intel Xeon).", "r²SCAN single point with band energies, 4 runs (10 atoms, 256 k-points): from 8 s (bands at 126 k-points) to 31 s (bands at 320 k-points) on 16 vCPUs (AMD EPYC), summing to 80 s.", "BoltzTraP2, band interpolation and Boltzmann transport, 3 runs (10 atoms): from 3 s (8 bands, 126 irreducible k-points) to 4 s (8 bands, 276 irreducible k-points) on 4 vCPUs (AMD EPYC), summing to 11 s.", "Together these used 26 vCPU-minutes."]}}